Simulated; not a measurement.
{"formula": "Be2GeSiP4", "space_group": "I-4", "property": "point defect", "of": {"defect": "Si on Be's site", "site": ["Be", "2a", 0, 0, 0]}, "method": {"name": "r²SCAN supercell at one k-point, searched from several starting structures in PBEsol, corrected for its size, and set against HSE06's band edges", "program": "VASP 6.6.1, with our DFT code for the band edges and the permittivity, and pydefect 0.10.1 for the correction", "known_error": "This sort of defect wasn't checked systematically, but donors' levels deeper than 0.1 eV were 0.4 eV from measured ones on average, and anion vacancies' 0.6 eV; formation energies were 0.5 eV off for Schottky and Frenkel pairs, nearly all in halides, and a like calculation of neutral oxygen vacancies was 0.8 eV off."}, "notes": ["Charges from +2 to 0 were calculated, in a supercell of 48 atoms whose images lie 9.6 Å apart. There, at one mean-value k-point, away from Γ, VASP relaxed nine defect structures with PBEsol, and then, with r²SCAN, the best at each charge that the defect held. A relaxation stops, often at its first step in the second functional, once it is predicted to gain under 4 meV more in the first or 8 meV in the second, and that gain is counted. One that runs out of steps may have up to 50 meV left. The size correction (after Kumagai and Oba) uses a static permittivity of 10.2 to 10.6 by axis. Of two sites it is on the one that is lowest at a charge of +2, by 0.03 eV in PBEsol. Its other charges were started only there, and on another site its levels may differ.", "Only the nearest neighbours are listed, so longer bonds may be left out."], "caution": "Some of these results are doubtful; see the notes after them.", "structure": {"cell": {"a": 5.152, "c": 10.293}, "sites": [["Be", "2a", 0, 0, 0], ["Be", "2c", 0, 0.5, 0.25], ["Ge", "2b", 0, 0, 0.5], ["Si", "2d", 0, 0.5, 0.75], ["P", "8g", 0.2306, 0.2437, 0.1274]], "relaxed_in": "r²SCAN", "starting_structure": "a calculated one from the Open Quantum Materials Database"}, "values": {"host_band_gap_eV": 1.58, "stable_charges": [2, 1, 0], "further_charges_may_be_stable": true, "transition_levels": [{"charges": "+2/+1", "above_valence_band_eV": 1.4, "below_conduction_band_eV": 0.18, "kind": "shallow donor"}, {"charges": "+1/0", "above_valence_band_eV": 1.53, "below_conduction_band_eV": 0.04, "kind": "shallow donor"}], "formation_energy_with_fermi_level_at_valence_band_top_eV": {"+2": -1.02, "+1": 0.38, "0": 1.91}, "formation_energy_with_fermi_level_in_mid_gap_eV": 0.56, "growth_for_these_energies": {"favours_the_defect": "most", "chemical_potentials_from_elements_at_0_K_eV": {"Si": -0.45, "Be": -1.27}, "in_equilibrium_with": ["solid BeGeP₂ from the Materials Project", "solid BeSiP₂ from the Materials Project", "solid GeP from the Materials Project"]}, "opposite_growth": {"chemical_potentials_from_elements_at_0_K_eV": {"Si": -0.61, "Be": -0.23}, "in_equilibrium_with": ["solid BeSiP₂ from the Materials Project", "solid Be₃P₂ (structure by analogy)", "solid BeP₂ from the Materials Project"], "adds_to_formation_energy_eV": 1.2}}, "ground_state": {"method": "r²SCAN", "program": "our DFT code", "energy_above_hull_meV_per_atom": 0, "magnetic_order": "none"}, "notes_on_the_results": {"notes": ["Aligned by the mean electrostatic potential, HSE06's valence-band top lies 0.31 eV below r²SCAN's, and its conduction-band bottom 0.16 eV above r²SCAN's, whose gap is 1.11 eV with the supercell's settings. Unless it is said below, a deep level stays put while those edges move, so its depth changes by that edge's shift.", "The level (+2/+1) is shallow: no deeper state of its electron was found by a search that began in PBEsol, and a hydrogen-like model with a calculated band mass of 0.35 free-electron masses binds it by roughly 0.18 eV. The level (+1/0) is shallow: no deeper state of its electron was found by a search that began in PBEsol, and a hydrogen-like model with a calculated band mass of 0.35 free-electron masses binds it by roughly 0.044 eV.", "At a charge of +2, it has 4 P at 2.25 Å, where Be had 4 P at 2.17 Å.", "No run was made at a negative charge, since the search stops where PBEsol shows no level of the defect's own for more electrons, so such a state isn't ruled out.", "With the Fermi level less than 0.51 eV above the valence-band top its energy is below zero, so it would form until it had pushed the Fermi level back.", "The remaining notes are on the crystal's structure and ground state.", "At its size, the gap in r²SCAN is typically 20 to 40% too narrow, by our tests, and can be under half the real one."]}, "run_times": {"this_property": ["Our DFT code, r²SCAN single point (8 atoms, 75 k-points): 7 s on 4 vCPUs (AMD EPYC).", "Our DFT code, HSE06 single point with band energies (8 atoms, 128 k-points, bands at 2 k-points): 36 s on 16 vCPUs (AMD EPYC).", "Our DFT code, r²SCAN single point with band energies (8 atoms, 128 k-points, bands at 4 k-points): 7 s on 4 vCPUs (AMD EPYC).", "Our DFT code, r²SCAN DFPT Γ-point phonons, permittivity and Born charges with their ground state (8 atoms, 128 k-points, 432-point k-mesh for the density and further k-points of its own for the field's response): 24 s on 16 vCPUs (AMD EPYC).", "pydefect, finite-size charge corrections, 6 runs: 2 to 3 s each on 4 vCPUs (AMD EPYC), summing to 16 s.", "Its runs, timed or not, include those on the perfect crystal, and any on an element, but not those behind its hull of competing phases."]}}